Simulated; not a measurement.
{"formula": "In4AsP3", "space_group": "P-43m", "property": "point defect", "of": {"defect": "Ge on P's site"}, "method": {"name": "HSE06 supercell at one k-point, with the atoms relaxed from where r²SCAN+rVV10 left them after a search in PBEsol, and corrected for its size", "program": "VASP 6.6.1, with our DFT code for the band gap and the permittivities, and pydefect 0.10.1 for the correction", "known_error": "Only two deep acceptors' levels were checked, which were 0.06 and 0.13 eV deeper than measured; those tests had no relaxation in the hybrid."}, "notes": ["Charges from +3 to −3 were calculated, in a supercell of 48 atoms whose images lie 10.3 Å apart. There, at one mean-value k-point, away from Γ, VASP relaxed 21 defect structures with PBEsol, and then, with r²SCAN+rVV10, the best at each charge that the defect held. A relaxation stops, often at its first step in the second functional, once it is predicted to gain under 4 meV more in the first or 8 meV in the second, and that gain is counted. One that runs out of steps may have up to 50 meV left. The size correction (after Kumagai and Oba) uses a static permittivity of 13.1.", "Only the nearest neighbours are listed, so longer bonds may be left out."], "caution": "Some of these results are doubtful; see the notes after them.", "values": {"host_band_gap_eV": 1.14, "stable_charges": [0, -1], "transition_levels": [{"charges": "0/-1", "above_valence_band_eV": 0.21, "below_conduction_band_eV": 0.93}], "capture_of_a_carrier": {"charge_before": 0, "captures": "electron", "zero_phonon_line_eV": 0.93, "relaxation_energy_eV": 0.25, "mean_phonon_energy_meV": 22, "huang_rhys_factor": 11.5, "classical_barrier_to_nonradiative_capture_eV": 0.46, "emission_peak_if_radiative_eV": 0.68, "emission_width_at_300_K_eV": 0.28}}, "structure": {"cell": {"a": 5.934}, "sites": [["In", "4e", 0.2539, 0.2539, 0.2539], ["As", "1a", 0, 0, 0], ["P", "3c", 0, 0.5, 0.5]], "relaxed_in": "r²SCAN+rVV10", "starting_structure": "an ordered model of a disordered alloy, made by putting other elements into a structure from the Materials Project or the Crystallography Open Database and relaxing it with the learned potential PET-OMat"}, "ground_state": {"method": "r²SCAN+rVV10", "program": "our DFT code", "energy_above_hull_meV_per_atom": 4, "magnetic_order": "none"}, "notes_on_the_results": {"notes": ["VASP then relaxed the perfect cell and five of the defect's structures in HSE06, on the same lattice but without dispersion forces. The perfect cell's atoms hardly moved. The valence-band top is the perfect cell's highest level, moved by r²SCAN's step from its k-point to the true top, and the gap of 1.1 eV is HSE06's by our DFT code.", "With r²SCAN+rVV10, VASP also ran the states that are stable or nearly so in a larger supercell, of 96 atoms whose images lie 14.5 Å apart, but at a charge of 0, a carrier that was held in the first cell didn't stay localised there. So they all keep the first cell's energies, of which that state's is less sure than usual.", "As the Fermi level rises through the gap, the defect's charge goes from 0 to −1. (0/−1) lies 0.21 eV above the valence-band top and 0.93 eV below the conduction-band bottom. No positive state was found to be stable in the gap (though the crossing (+1/0) lies only 0.06 eV inside the valence band).", "Counting from the valence-band top, the study from r²SCAN+rVV10's energies, in the same gap, has (0/−1) at 0.20 eV.", "At a charge of −1, it has 4 In at 2.56 Å, where P had 4 In at 2.56 Å. At a charge of 0, with one unpaired electron and 35% of the atoms' spin on one Ge, it has 4 In at 2.59 to 2.69 Å, where P had 4 In at 2.56 Å.", "The defect's own relaxation in HSE06 gained 0.11 eV at +3, 0.08 eV at +2, 0.03 eV at +1, 0.01 eV at 0 and 0.00 eV at −1.", "At a charge of 0 the defect can capture an electron from the conduction-band bottom, which frees 0.93 eV. The atoms then move, by 3.2 amu^½ Å in mass-weighted distance, and give 0.25 eV to phonons, so the emission peaks at 0.68 eV. Of that relaxation, 0.04 eV is the correction for the cell's size, mostly for the ions' polarisation beyond it. The motion and its forces are only those within the cell. By the forces that set off that motion, the phonons' mean energy is 22 meV, and so the Huang–Rhys factor is 11. That makes the band 0.18 eV wide at half its height in the cold, and 0.28 eV at 300 K. The two states' parabolas cross 0.46 eV up, which is the classical barrier to capture without light. Any error in HSE06's gap passes into these energies. Stiff modes rule the phonons' mean energy, so the Huang–Rhys factor is a lower bound. In our one test, HSE06 put the emission of C in GaN 0.6 eV too low.", "The remaining notes are on the crystal's structure and ground state.", "At its size, the gap in r²SCAN+rVV10 is typically 20 to 40% too narrow, by our tests, and can be under half the real one."]}, "run_times": {"this_property": ["Our DFT code, r²SCAN single point, 2 runs (8 atoms): 5 s (54 k-points) and 9 s (256 k-points) on 4 vCPUs (AMD EPYC).", "Our DFT code, r²SCAN single point with band energies, 3 runs (8 atoms): from 7 s (108 k-points, bands at 3 k-points) to 14 s (108 k-points, bands at 51 k-points) on 4 vCPUs (AMD EPYC), summing to 28 s.", "Our DFT code, HSE06 single point (8 atoms, 5×5×5 k-mesh): 20 s on 16 vCPUs (AMD EPYC).", "Our DFT code, r²SCAN DFPT Γ-point phonons, permittivity and Born charges with their ground state (8 atoms, 108 k-points, 108-point k-mesh for the density and further k-points of its own for the field's response): 34 s on 16 vCPUs (AMD EPYC).", "pydefect, finite-size charge corrections, 31 runs: 2 to 3 s each on 4 vCPUs, summing to 73 s.", "Its runs, timed or not, include those on the perfect crystal, and the semilocal search for the defect's structures."]}}